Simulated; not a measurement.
{"formula": "RhPd3Zn4", "space_group": "Pmmm", "property": "electric field gradients and quadrupole couplings", "method": {"name": "r²SCAN", "program": "our DFT code", "known_error": "In our tests on 74 crystals, 83 quadrupole couplings of various elements lay typically 10% from the measured ones, and within 25% four times in five, though small ones can be far off."}, "notes": ["The gradients are for atoms at rest. Vzz is the tensor's principal value of largest size. A coupling is the size of eQVzz/h, for the isotope's tabulated quadrupole moment Q (Stone, IAEA, INDC(NDS)-0833, 2021). A site's number counts its element's sites in the structure's order."], "caution": "Some of these results are doubtful; see the notes after them.", "structure": {"cell": {"a": 3.08, "b": 4.219, "c": 8.443}, "sites": [["Rh", "1a", 0, 0, 0], ["Pd", "1c", 0, 0, 0.5], ["Pd", "2r", 0, 0.5, 0.2523], ["Zn", "1f", 0.5, 0.5, 0], ["Zn", "1h", 0.5, 0.5, 0.5], ["Zn", "2s", 0.5, 0, 0.2446]], "relaxed_in": "r²SCAN", "starting_structure": "a calculated one from the Alexandria database"}, "values": {"sites": {"Rh": {"Vzz_1e21_V_per_m2": null}, "Pd1": {"Vzz_1e21_V_per_m2": 1.1, "asymmetry": 0.55, "isotope": "105Pd", "quadrupole_coupling_size_MHz": 17.5, "highest_NQR_line_MHz": 4.99}, "Pd2": {"Vzz_1e21_V_per_m2": 2.18, "asymmetry": 0.2, "isotope": "105Pd", "quadrupole_coupling_size_MHz": 34.8, "highest_NQR_line_MHz": 10.4}, "Zn1": {"Vzz_1e21_V_per_m2": 2.02, "asymmetry": 0.75, "Vzz_axis": "along c", "isotope": "67Zn", "quadrupole_coupling_size_MHz": 5.96, "highest_NQR_line_MHz": 1.64}, "Zn2": {"Vzz_1e21_V_per_m2": -1.02, "asymmetry": 0.21, "Vzz_axis": "along a", "isotope": "67Zn", "quadrupole_coupling_size_MHz": 3.0, "highest_NQR_line_MHz": 0.892}, "Zn3": {"Vzz_1e21_V_per_m2": 1.3, "asymmetry": 0.01, "Vzz_axis": "along b", "isotope": "67Zn", "quadrupole_coupling_size_MHz": 3.84, "highest_NQR_line_MHz": 1.15}}}, "ground_state": {"method": "r²SCAN", "program": "our DFT code", "energy_above_hull_meV_per_atom": 0, "magnetic_order": "none"}, "notes_on_the_results": {"notes": ["In 10²¹ V/m², Vzz comes out as +0.25 (asymmetry 0.54) at Rh. That isn't given as a value, since it changes much with the k-points.", "The gradient at Pd1 and Pd2 is what is left of large parts that cancel. In our repeats of gradients over 0.3 × 10²¹ V/m² that passed our other checks, our DFT code's and VASP's sizes differed by over a quarter at 3 of 36 sites of Pd and 12 of 55 of Pt.", "At Pd1 and Pd2, a coarser mesh of k-points may change the gradient by up to a quarter, or by 0.04 × 10²¹ V/m² where it is small."]}, "run_times": {"this_property": ["Our DFT code, r²SCAN single point with electric field gradients, 2 runs (8 atoms): 13 s (1,650 k-points) and 28 s (3,458 k-points) on 16 vCPUs (AMD EPYC)."]}}